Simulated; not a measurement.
{"formula": "Ir2FeAl", "space_group": "P4/mmm", "property": "relaxed structure and formation energy", "method": {"name": "r²SCAN", "program": "our DFT code", "known_error": "On magnetic metals in our tests, it missed measured formation enthalpies by 0.08 eV per atom and volumes by 2% on average. Its competing phases and elements may have used any of our builds. Put on one zero, their energies agreed within 0.13 meV per atom in nine of ten, but about one magnetic run in fifty ended in another state."}, "notes": ["A learned potential took the relaxation's first steps, and DFT finished it. No distortion of lower symmetry was looked for, except any that an order of spins or orbitals brings, so the crystal may be unstable against one.", "The values with spin–orbit coupling rest on a further run, with no atom moved and the spins started along c. All the others leave it out. In our tests on six compounds, our DFT code and VASP differed by 0.01 eV per atom on average in the coupling's effect on the formation energy.", "The hull is built from a list of measured and predicted phases of these elements, in the same method. Most of those were relaxed by a learned potential and then loosely by DFT, which in a few left the potential's cell as it was.", "In our tests the cohesive energies of 22 transition metals missed by 0.4 eV per atom on average, and a compound carries its elements' errors in proportion.", "The formation energy is relative to fcc Ir, ferromagnetic bcc Fe and fcc Al.", "r²SCAN puts the magnetic metals Cr, Fe and Co too low in energy beside many of their compounds, so one that has been made can seem unstable, most of all where that element is among its competing phases. In our tests, the formation energies of CoSb, Co₂P, Zr₂Co, HfCo₂, FeGe, FeSi and Cr₃Si lay about 0.1 to 0.2 eV per atom above measured ones, but those of Pt's alloys with Cr or Fe (CrPt₃, FePt, FePt₃ and Fe₃Pt) lay about as far below.", "r²SCAN can give a metal moments that are too large, or that the real one lacks, and can choose the wrong order."], "values": {"formation_energy_eV_per_atom": -0.632, "energy_above_hull_meV_per_atom": 0, "cohesive_energy_eV_per_atom": 6.26, "band_gap_eV": 0.0, "states_at_fermi_level_per_eV_per_atom": null, "unenhanced_sommerfeld_coefficient_mJ_per_K2_per_mol_of_atoms": null, "density_g_per_cm3": 14.45, "volume_Å3_per_atom": 13.42, "magnetic_order": "antiferromagnetic", "kind_of_order_is_decided_in_this_method": true, "net_moment_μB_per_formula_unit": 0.0, "formation_energy_with_spin_orbit_eV_per_atom": -0.613, "band_gap_with_spin_orbit_eV": 0.0, "states_at_fermi_level_with_spin_orbit_per_eV_per_atom": null, "dimensions_of_bonding": 3, "is_polar": false, "nearest_neighbours_Å": {"Ir–Al": 2.59, "Ir–Fe": 2.59}, "neighbours": {"Ir": "4 Fe at 2.59 Å, 4 Al at 2.59 Å and 6 Ir (2 at 2.96 and 4 at 3.01 Å)", "Fe": "8 Ir at 2.59 Å, 2 Fe at 2.96 Å and 4 Al at 3.01 Å", "Al": "8 Ir at 2.59 Å, 2 Al at 2.96 Å and 4 Fe at 3.01 Å"}, "lowest_mixture_of_other_formulas": [{"formula": "FeIr4Al3", "space_group": "Im-3m", "share_of_atoms": 0.667, "formation_energy_eV_per_atom": -0.835, "structure_is_from": "our own calculations"}, {"formula": "FeIr", "space_group": "Pm-3m", "share_of_atoms": 0.333, "formation_energy_eV_per_atom": -0.2, "structure_is_by_analogy": true}], "energy_above_that_mixture_meV_per_atom": -9}, "structure": {"cell": {"a": 4.261, "c": 2.958}, "sites": [["Ir", "2e", 0, 0.5, 0.5], ["Fe", "1a", 0, 0, 0], ["Al", "1c", 0.5, 0.5, 0]], "relaxed_in": "r²SCAN", "before_relaxation": {"source": "a calculated one from the Alexandria database", "space_group": "P4/mmm", "cell": {"a": 4.278, "c": 3.008}, "sites": [["Ir", "2e", 0, 0.5, 0.5], ["Fe", "1a", 0, 0, 0], ["Al", "1c", 0.5, 0.5, 0]]}}, "notes_on_the_results": {"notes": ["Another structure of this formula, one from the Materials Project in space group Fm-3m, lies 20 meV per atom above the crystal.", "The relaxed crystal is itself among the listed phases, one from our own calculations.", "No value is given for the states at the Fermi level or the Sommerfeld coefficient, since the states vary too steeply with energy there for an average to describe them."]}, "run_times": {"relaxation_and_ground_state": ["The learned potential PET-OMat, first guess at the structure, which DFT may not use (4 atoms): 11 s on 4 vCPUs (AMD EPYC).", "Our DFT code, r²SCAN single point, 15 runs: from 6 s (4 atoms, 160 k-points, spin-polarised) to 30 s (8 atoms, 768 k-points, spin-polarised) on 4 vCPUs (AMD EPYC), summing to 3.2 min.", "Our DFT code, r²SCAN single point (16 atoms, 256 k-points, spin-polarised, light settings): 14 s on 16 vCPUs (AMD EPYC).", "Our DFT code, r²SCAN relaxation (4 atoms, 648 k-points, spin-polarised, 4 steps): 11 s on 4 vCPUs (AMD EPYC).", "Our DFT code, r²SCAN relaxation, 3 runs (spin-polarised): from 9 s (8 atoms, 360 k-points, 6 steps) to 14 s (4 atoms, 3,630 k-points, 5 steps) on 16 vCPUs (AMD EPYC), summing to 36 s.", "Our DFT code, r²SCAN single point with band energies (8 atoms, 768 k-points, bands at 207 k-points, spin-polarised): 10 s on 16 vCPUs (AMD EPYC).", "Our DFT code, r²SCAN single point with density of states (8 atoms, 245 k-points, 1,960-point k-mesh for the density of states, spin-polarised): 10 s on 16 vCPUs (AMD EPYC).", "Our DFT code, r²SCAN+SOC single point with density of states (8 atoms, 245 k-points, 1,960-point k-mesh for the density of states): 23 s on 16 vCPUs (AMD EPYC).", "Together these used 39 vCPU-minutes."]}}